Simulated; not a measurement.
{"title": "The residual resistivity of Ta (bcc) with Re on sites of Ta, 3.0 for each 100 of all its sites", "composition, at.%": {"Ta": 97.0, "Re": 3.0}, "the perfect crystal": "Ta (bcc), Im-3m (229)", "series": ["The residual resistivity of Ta (bcc) with Re on sites of Ta", "The residual resistivity of Ta (bcc) with defects, about 3 for each 100 of all the crystal's sites", "The residual resistivity of metals with Re on sites of the host, about 3 for each 100 of all the crystal's sites"], "method": "The Kubo–Greenwood formula, summed by our own script on the levels and velocities of plane-wave PAW DFT in VASP 6.6.1, in r²SCAN, PBEsol and LDA, all on structures that PBEsol relaxed at 400 eV on 2×2×2 k-points. Each method has one self-consistent run on each cell, on 8 other inequivalent k-points, at 400 eV, with a Gaussian smearing of 0.1 eV and the PBE PAW datasets Ta and Re. The runs have no spin, and no moments were tried. A periodic cell conducts perfectly by itself, so each one's conductivity, as a mean over directions, was summed with an added scattering rate η of 0.1 to 0.5 eV (a Lorentzian's half width), and fitted to 1/(ρ + aη) + cη. The result is the cells' mean ρ, and the extrapolation is our own. The atoms are at rest, so it leaves out phonons, as well as grain boundaries, surfaces, spin–orbit coupling and localisation beyond the cell.", "structures found by": "Three supercells of different shapes each had 200 Ta sites. In each, 6 random Ta atoms were replaced by Re. Each cell was shaken and relaxed on the learned potential PET-MAD, and PBEsol then relaxed its atoms and its cell. The disorder is frozen in, and wasn't annealed. We didn't calculate whether the crystal would hold so much, or would hold it in this form, so a real film may instead have other defects, clusters or a second phase.", "our tests": "We compared about 680 of our results with about 3 defects for each 100 sites, in PBEsol, with the dilute limit by another method and program, which they needn't match exactly. In hosts with ample carriers, about 530 defects with no spin gave a median of 0.99 times that limit, with four fifths between 0.78 and 1.22 times, and all between 0.3 and 2.5. Another 70 weak scatterers, whose limit is under 5 µΩ·cm, gave 0.8 to 2.3 times, and 34 that were run with spin 0.2 to 1.9. In semimetals and other hosts with few carriers, 46 gave 0.1 to 3.3 times. That leaves out the cases that we call unresolved and ten whose guests lay in another place, and no larger amount was compared. The functionals share these errors, so their spread is no bound on them.", "lab check": "This method narrowly passed its lab check on crystals. r²SCAN (or PBEsol, for three with moments) was off by a factor of 1.32 on average, where our limit for passing is 1.35, against the measured residual resistivities of 21 crystals with 2 to 26% of vacancies or solutes. It gave 0.6 to 1.3 times the measured value, but 3.5 times for one nitride whose perfect crystal is unstable. It put in the right order all ten pairs that differ only in amount, and whose measured values differ by over 20%. None had interstitials or exchanged atoms, and none was of NiAl, TiN, Ru, Mo, Rh or Ir.", "results": {"r²SCAN": {"the residual resistivity, in µΩ·cm": 3.5, "the same from each cell alone, µΩ·cm": [3.2, 3.8, 3.4], "the same from η of 0.2 to 0.6 eV, µΩ·cm": 3.7, "the same for the perfect crystal, which should give zero, µΩ·cm": 0.0, "states at the Fermi level, per eV and atom": 1.2, "the perfect crystal's states there": 1.2}, "PBEsol": {"the residual resistivity, in µΩ·cm": 3.6, "the same from each cell alone, µΩ·cm": [3.4, 4.1, 3.2], "the same from η of 0.2 to 0.6 eV, µΩ·cm": 3.9, "the same for the perfect crystal, which should give zero, µΩ·cm": 0.0, "states at the Fermi level, per eV and atom": 1.2, "the perfect crystal's states there": 1.3}, "LDA": {"the residual resistivity, in µΩ·cm": 3.7, "the same from each cell alone, µΩ·cm": [3.6, 4.2, 3.1], "the same from η of 0.2 to 0.6 eV, µΩ·cm": 3.9, "the same for the perfect crystal, which should give zero, µΩ·cm": 0.0, "states at the Fermi level, per eV and atom": 1.1, "the perfect crystal's states there": 1.3}}, "the methods' range, as % of their mean": 6, "the resistivity over the number of defects for each 100 of all the sites, µΩ·cm": {"r²SCAN": 1.2, "PBEsol": 1.2, "LDA": 1.2}, "each element's rough share of the states at the Fermi level within the atoms' spheres, in r²SCAN, %": {"Ta": 99, "Re": 1}, "the relaxed cells, in PBEsol": {"density, g/cm³": 17.3, "the perfect crystal's density, g/cm³": 17.1, "swelling over the perfect crystal with as many sites, % by volume (unsure by 0.5 points or more)": -0.6, "the largest principal strain of any cell against the perfect crystal, at equal volumes, % (unsure by up to 2 points)": 0.3, "rms move of the atoms from their sites, Å": 0.03, "shortest and typical distance from an atom of the first element to the nearest of the second, Å": {"Re–Re": [2.8, 4.68], "Re–Ta": [2.75, 2.76], "Ta–Ta": [2.79, 2.82]}}, "the first cell": {"vectors, Å": [[-3.262, -6.529, -13.058], [3.25, -13.069, 6.538], [-14.7, -1.649, 4.911]], "atoms, Å": [["Ta", -9.78, -19.63, -3.27], ["Ta", -8.17, -17.96, -4.88], ["Ta", -6.55, -16.33, -6.52], ["Ta", -6.59, -19.64, -3.28], ["Ta", -4.93, -17.98, -4.89], ["Ta", -3.29, -16.34, -6.52], ["Ta", -1.64, -14.7, -8.16], ["Ta", -1.64, -17.97, -4.89], ["Ta", -14.7, -14.71, -4.88], ["Ta", -13.07, -13.07, -6.52], ["Ta", -14.7, -17.98, -1.61], ["Ta", -13.05, -16.35, -3.24], ["Ta", -11.43, -14.7, -4.88], ["Ta", -9.78, -13.03, -6.5], ["Ta", -8.18, -11.43, -8.19], ["Ta", -6.53, -9.8, -9.79], ["Ta", -4.88, -8.17, -11.43], ["Ta", -13.05, -19.62, 0.01], ["Ta", -11.4, -17.95, -1.59], ["Ta", -9.81, -16.34, -3.27], ["Ta", -8.18, -14.72, -4.88], ["Ta", -6.58, -13.03, -6.49], ["Ta", -4.91, -11.44, -8.15], ["Ta", -3.27, -9.8, -9.79], ["Ta", -8.21, -17.95, -1.6], ["Ta", -6.55, -16.34, -3.24], ["Ta", -4.92, -14.7, -4.89], ["Ta", -3.28, -13.07, -6.52], ["Ta", -1.64, -11.43, -8.15], ["Ta", -4.93, -17.98, -1.63], ["Ta", -3.29, -16.34, -3.25], ["Ta", -1.65, -14.7, -4.89], ["Ta", -0.01, -16.34, -3.26], ["Ta", -16.32, -9.82, -6.53], ["Ta", -14.65, -8.22, -8.18], ["Ta", -14.7, -11.45, -4.88], ["Ta", -13.07, -9.83, -6.5], ["Ta", -11.46, -8.22, -8.17], ["Ta", -14.69, -14.71, -1.61], ["Ta", -13.05, -13.08, -3.24], ["Ta", -11.46, -11.45, -4.89], ["Ta", -9.78, -9.84, -6.5], ["Ta", -8.19, -8.18, -8.16], ["Ta", -6.54, -6.54, -9.79], ["Ta", -13.09, -16.35, 0.02], ["Ta", -11.39, -14.74, -1.59], ["Ta", -9.77, -13.04, -3.28], ["Ta", -6.58, -9.84, -6.5], ["Ta", -4.91, -8.17, -8.15], ["Ta", -3.26, -6.53, -9.79], ["Ta", -11.4, -17.95, 1.61], ["Ta", -8.2, -14.72, -1.59], ["Ta", -6.58, -13.04, -3.28], ["Ta", -4.89, -11.43, -4.89], ["Ta", -3.27, -9.8, -6.52], ["Ta", -16.33, -9.81, -3.25], ["Ta", -8.21, -17.94, 1.61], ["Ta", -6.53, -16.34, 0.0], ["Ta", -4.93, -14.69, -1.62], ["Ta", -3.28, -13.07, -3.25], ["Ta", -1.63, -11.43, -4.89], ["Ta", -3.28, -16.33, 0.01], ["Ta", -1.65, -14.7, -1.62], ["Ta", 0.0, -13.07, -3.25], ["Ta", -0.01, -16.33, 0.01], ["Ta", -14.69, -8.18, -4.89], ["Ta", -13.06, -6.58, -6.53], ["Ta", -14.69, -11.44, -1.61], ["Ta", -13.06, -9.81, -3.24], ["Ta", -11.42, -8.18, -4.89], ["Ta", -9.82, -6.55, -6.54], ["Ta", -13.06, -13.09, 0.02], ["Ta", -11.42, -11.44, -1.62], ["Ta", -9.77, -9.84, -3.28], ["Ta", -8.18, -8.14, -4.89], ["Ta", -6.54, -6.54, -6.53], ["Ta", -4.9, -4.9, -8.16], ["Ta", -13.06, -16.35, 3.28], ["Ta", -11.4, -14.75, 1.62], ["Ta", -9.8, -13.06, 0.01], ["Ta", -8.17, -11.44, -1.59], ["Ta", -6.58, -9.83, -3.29], ["Ta", -4.91, -8.18, -4.89], ["Ta", -3.27, -6.53, -6.52], ["Ta", -9.8, -16.35, 3.31], ["Ta", -8.2, -14.73, 1.61], ["Ta", -6.52, -13.05, 0.04], ["Ta", -4.92, -11.44, -1.65], ["Ta", -3.28, -9.8, -3.25], ["Ta", -1.63, -8.16, -4.88], ["Ta", -6.56, -16.34, 3.27], ["Ta", -4.92, -14.73, 1.64], ["Ta", -3.32, -13.04, 0.04], ["Ta", -1.65, -11.43, -1.62], ["Ta", -14.7, -11.44, 1.66], ["Ta", -1.66, -14.7, 1.64], ["Ta", -0.01, -13.07, 0.01], ["Ta", 1.63, -14.71, 1.65], ["Ta", -16.31, -6.54, -3.26], ["Ta", -14.69, -8.17, -1.61], ["Ta", -13.06, -6.54, -3.26], ["Ta", -13.06, -9.8, 0.02], ["Ta", -11.42, -8.17, -1.62], ["Ta", -9.81, -6.53, -3.26], ["Ta", -8.18, -4.91, -4.89], ["Ta", -13.07, -13.1, 3.28], ["Ta", -11.44, -11.45, 1.65], ["Ta", -9.81, -9.8, 0.02], ["Ta", -8.17, -8.18, -1.62], ["Ta", -6.54, -6.54, -3.25], ["Ta", -4.9, -4.9, -4.89], ["Ta", -11.43, -14.72, 4.92], ["Ta", -9.8, -13.09, 3.28], ["Ta", -8.2, -11.45, 1.65], ["Ta", -6.51, -9.84, 0.04], ["Ta", -4.92, -8.18, -1.62], ["Ta", -3.27, -6.54, -3.26], ["Ta", -1.62, -4.9, -4.89], ["Ta", -9.79, -16.35, 6.57], ["Ta", -8.16, -14.71, 4.92], ["Ta", -6.52, -13.05, 3.24], ["Ta", -3.31, -9.83, 0.04], ["Ta", -1.64, -8.17, -1.62], ["Ta", -4.92, -14.7, 4.89], ["Ta", -3.32, -13.04, 3.24], ["Ta", -1.62, -11.43, 1.64], ["Ta", -0.01, -9.8, 0.0], ["Ta", -1.67, -14.7, 4.91], ["Ta", -0.02, -13.07, 3.27], ["Ta", -13.07, -13.08, 6.55], ["Ta", -14.69, -4.91, -1.61], ["Ta", -14.66, -8.14, 1.69], ["Ta", -13.05, -6.53, 0.0], ["Ta", -11.42, -4.9, -1.61], ["Ta", -13.07, -9.83, 3.28], ["Ta", -11.46, -8.13, 1.68], ["Ta", -9.81, -6.53, 0.03], ["Ta", -8.17, -4.9, -1.61], ["Ta", -6.54, -3.26, -3.26], ["Ta", -11.43, -11.45, 4.91], ["Ta", -9.81, -9.81, 3.28], ["Ta", -8.17, -8.18, 1.65], ["Ta", -6.55, -6.53, 0.01], ["Ta", -4.92, -4.9, -1.62], ["Ta", -3.27, -3.27, -3.26], ["Ta", -11.44, -14.72, 8.19], ["Ta", -9.79, -13.09, 6.56], ["Ta", -8.16, -11.46, 4.91], ["Ta", -6.51, -9.84, 3.25], ["Ta", -4.91, -8.14, 1.64], ["Ta", -3.27, -6.54, 0.0], ["Ta", -1.66, -4.9, -1.63], ["Ta", -8.15, -14.75, 8.22], ["Ta", -6.51, -13.12, 6.58], ["Ta", -4.91, -11.45, 4.94], ["Ta", -3.31, -9.84, 3.24], ["Ta", -1.65, -8.17, 1.63], ["Ta", 0.03, -6.5, -0.03], ["Ta", -3.31, -13.1, 6.57], ["Ta", -1.67, -11.44, 4.91], ["Ta", -0.02, -9.8, 3.27], ["Ta", -0.02, -13.07, 6.54], ["Ta", 1.62, -11.44, 4.9], ["Ta", -14.66, -4.94, 1.68], ["Ta", -11.42, -4.9, 1.71], ["Ta", -9.77, -3.25, 0.03], ["Ta", -13.07, -9.81, 6.54], ["Ta", -11.47, -8.14, 4.88], ["Ta", -9.78, -6.56, 3.28], ["Ta", -8.21, -4.89, 1.68], ["Ta", -6.58, -3.23, 0.04], ["Ta", -11.43, -11.45, 8.18], ["Ta", -9.8, -9.81, 6.54], ["Ta", -8.16, -8.17, 4.91], ["Ta", -6.55, -6.53, 3.28], ["Ta", -4.92, -4.89, 1.63], ["Ta", -3.27, -3.26, 0.0], ["Ta", -1.63, -1.64, -1.63], ["Ta", -9.79, -13.08, 9.82], ["Ta", -8.16, -11.46, 8.18], ["Ta", -6.55, -9.81, 6.54], ["Ta", -4.91, -8.17, 4.9], ["Ta", -3.28, -6.54, 3.27], ["Ta", -1.64, -4.9, 1.63], ["Ta", 0.04, -3.3, -0.03], ["Ta", -1.66, -8.17, 4.9], ["Ta", -0.01, -6.54, 3.27], ["Ta", -13.08, -3.26, 3.28], ["Ta", -13.06, -6.54, 6.57], ["Ta", -11.44, -4.92, 4.86], ["Ta", -8.21, -4.88, 4.88], ["Ta", -6.57, -3.24, 3.24], ["Ta", -4.89, -1.64, 1.63], ["Ta", -17.95, -8.18, -8.15], ["Re", -8.18, -11.44, -4.89], ["Re", -9.8, -16.34, 0.01], ["Re", -4.92, -11.44, 1.64], ["Re", -13.06, -6.54, 3.28], ["Re", -9.8, -3.28, 3.27], ["Re", -8.18, -1.65, 1.65]]}, "run_times": ["relaxations with the learned potential PET-MAD, and not DFT, 4 runs (200 atoms): 24 to 104 s each on 4 vCPUs (AMD EPYC, Intel Xeon).", "PBEsol relaxation, in VASP, 8 runs (200 atoms): 259 to 2,657 s each on 32 vCPUs (AMD EPYC, Intel Xeon).", "r²SCAN single point with optical matrix elements, in VASP, 6 runs (200 atoms): 2,966 to 6,186 s each on 32 vCPUs (AMD EPYC, Intel Xeon).", "PBEsol single point with optical matrix elements, in VASP, 6 runs (200 atoms): 925 to 4,123 s each on 32 vCPUs (AMD EPYC, Intel Xeon).", "LDA single point with optical matrix elements, in VASP, 6 runs (200 atoms): 1,363 to 2,926 s each on 32 vCPUs (AMD EPYC, Intel Xeon)."]}